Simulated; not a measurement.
{"formula": "C4H8N2O4", "space_group": "Pbca", "property": "Bader charges", "method": {"name": "r²SCAN+rVV10, with Bader's analysis of the density", "program": "our DFT code", "known_error": "In our tests on over 100 crystals, our DFT code's and VASP's mean charges of an element differed by 0.01 e in the median, and by about 0.3 e at most, in perchlorates, where our DFT code's match a calculation with all the electrons."}, "notes": ["Sites are numbered by element in the order of the structure's list, and are given only where an element's atoms differ by 0.05 e or more.", "A Bader charge is not an oxidation state: in a salt it's usually smaller, and in an alloy it also counts how the atoms share the space.", "Our own script averages the atoms' charges, and gives any maximum of the density on a bond between two like atoms of a non-metal or metalloid to those atoms.", "The remaining notes are on the crystal's structure and ground state.", "In a crystal of molecules, the gap in r²SCAN+rVV10 was typically 35 to 45% narrower than by G₀W₀ in our tests."], "values": {"mean_charges_e": {"C": 1.23, "H": 0.33, "O": -1.23, "N": -1.32}, "charges_of_unlike_sites_e": {"C1": 0.94, "C2": 1.52, "H1": 0.06, "H2": 0.51, "H3": 0.64, "H4": 0.11, "O1": -1.26, "O2": -1.21}, "mean_basin_volumes_Å3": {"C": 5.5, "H": 3.8, "O": 16.0, "N": 13.7}}, "structure": {"cell": {"a": 6.352, "b": 7.157, "c": 12.658}, "sites": [["C", "8c", 0.0457, 0.0187, 0.0548], ["C", "8c", 0.1247, 0.6684, 0.2941], ["H", "8c", 0.0275, 0.6063, 0.6041], ["H", "8c", 0.1288, 0.7271, 0.9432], ["H", "8c", 0.1708, 0.5569, 0.1126], ["H", "8c", 0.2198, 0.7111, 0.7701], ["O", "8c", 0.0688, 0.5465, 0.23], ["O", "8c", 0.2411, 0.5638, 0.0423], ["N", "8c", 0.0741, 0.6672, 0.396]], "relaxed_in": "r²SCAN+rVV10", "starting_structure": "a measured one from the Crystallography Open Database"}, "ground_state": {"method": "r²SCAN+rVV10", "program": "our DFT code", "energy_above_hull_meV_per_atom": 172, "magnetic_order": "none"}, "run_times": {"this_property": ["Our DFT code, r²SCAN+rVV10 single point with Bader charges (72 atoms, 72 k-points): 39 s on 16 vCPUs (Intel Xeon)."]}}